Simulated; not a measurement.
{"material": "amorphous Ti₀.₇Si₀.₃O₂ on GaN", "family": "amorphous insulators on GaN and silicon carbide", "design": {"channel": "GaN", "host": "Ti", "guest": "Si", "share": 0.3, "nitrogen": 0}, "what": "one periodic stack of amorphous Ti₀.₇Si₀.₃O₂ and GaN(0001), with two interfaces", "formula": "Ga120Ti26H18N120O83Si11", "method": "Quenched from the melt with the learned potential PET-MAD, and partly relaxed in r²SCAN with the channel's inner planes held. The barriers use this stack's line-up, HSE06 edges for the channel, and dielectric-dependent PBE0 edges for the vibrating glass. The channel is two mirrored halves, whose backs are capped with hydrogen and face each other across a gap.", "check_against_measurements": {"summary": "Barriers for holes were compared with 18 photoemission values from three groups, mostly of simple oxides on GaN. A change of insulator within one group's values was 0.63 eV off, against 1.03 eV for predicting no change, but among the metal oxides alone it was hardly better than predicting no change. Barriers for electrons failed the same check (1.6 eV off, no better than no change), and oxynitrides, the interface's own dipole and the other properties are unchecked.", "properties": {"barrier for holes": {"bar": "missed, with an error in a change of 0.63 eV, where 0.5 was allowed and predicting no change gives 1.03", "least_change_taken_as_resolved": "0.65 eV"}}, "failed": {"barrier for electrons": "an error in a change of 1.63 eV, against a bar of 0.50 and 1.60 for predicting no change"}}, "known_limit": "Against 12 measured cases on GaN and SiC, ten of this method's conduction edges were within about 0.8 eV, as often high as low. MgO's was about 3 eV too low, and that of an oxide of Al and Ti 1.5 eV too high. So a change in the barrier for electrons between insulators was no better than predicting none.", "caveats": ["By our own rule, a cell is partly crystallised if its cations' strongest Bragg peak is over half a perfect crystal's. Glassy ones have 0.15 to 0.4 of it, and some lie between.", "The hybrid's gaps of these glasses can miss those of real films by about 2 eV either way. Silica's is 9.9 eV against a measured 8.9 (Afanas'ev and Stesmans, 2000), and MgO's barriers on GaN are 2.3 eV for holes and 0.1 for electrons, against a measured 1.2 and 2.8 (Supardan and colleagues, 2019)."], "against_photoemission": "This very pair wasn't compared. In the check's TiO₂ on GaN, the insulator's conduction edge over the channel's valence edge is 0.53 eV above one group's measured value, and the barrier for holes is 0.34 eV above one group's measured value. This design may miss by another amount.", "quench_ps": 13.8, "partly_crystallised": false, "strongest_bragg_peak_of_the_cations": 0.271, "barriers_ev": {"electrons": 1.579, "holes": 1.172}, "r2scan_gap_at_one_k_point_ev": 2.341, "largest_force_left_ev_angstrom": 0.06, "structure_from_learned_potential": {"lattice_angstrom": [[9.567, 5.524, 0.0], [-9.567, 5.524, 0.0], [0.0, 0.0, 47.56]], "sites_fractional": [["Ga", 0.9984, 0.5029, 0.5876], ["Ga", 0.1627, 0.8293, 0.5888], ["Ga", 0.9957, 0.9947, 0.5859], ["Ga", 0.1672, 0.3344, 0.5891], ["Ga", 0.3294, 0.6633, 0.5886], ["Ga", 0.3249, 0.1644, 0.5915], ["Ga", 0.4997, 0.5041, 0.5901], ["Ga", 0.6678, 0.8333, 0.59], ["Ga", 0.4945, 0.0029, 0.5927], ["Ga", 0.6689, 0.3347, 0.5926], ["Ga", 0.8302, 0.6659, 0.5871], ["Ga", 0.8325, 0.1611, 0.592], ["N", 0.1671, 0.6673, 0.5747], ["N", 0.3292, 0.0012, 0.5769], ["N", 0.1637, 0.1662, 0.5758], ["N", 0.3331, 0.4995, 0.5753], ["N", 0.4982, 0.8359, 0.5788], ["N", 0.4974, 0.3316, 0.5795], ["N", 0.6637, 0.6667, 0.5751], ["N", 0.8293, 0.9983, 0.5748], ["N", 0.6656, 0.1658, 0.5789], ["N", 0.8287, 0.4971, 0.5752], ["N", 0.999, 0.8281, 0.5746], ["N", 0.9979, 0.3325, 0.5777], ["Ga", 0.1669, 0.667, 0.5345], ["Ga", 0.3332, 0.0005, 0.5358], ["Ga", 0.1673, 0.1671, 0.535], ["Ga", 0.3336, 0.5, 0.5349], ["Ga", 0.5002, 0.8345, 0.5363], ["Ga", 0.5001, 0.3331, 0.5367], ["Ga", 0.666, 0.6669, 0.5348], ["Ga", 0.8321, 0.9999, 0.5347], ["Ga", 0.6668, 0.1666, 0.5368], ["Ga", 0.8321, 0.499, 0.5349], ["Ga", 0.0002, 0.8321, 0.5343], ["Ga", 0.9993, 0.3324, 0.5359], ["N", 0.0, 0.5, 0.5219], ["N", 0.1667, 0.8333, 0.5219], ["N", 0.0, 0.0, 0.5219], ["N", 0.1667, 0.3333, 0.5219], ["N", 0.3333, 0.6667, 0.5219], ["N", 0.3333, 0.1667, 0.5219], ["N", 0.5, 0.5, 0.5219], ["N", 0.6667, 0.8333, 0.5219], ["N", 0.5, 0.0, 0.5219], ["N", 0.6667, 0.3333, 0.5219], ["N", 0.8333, 0.6667, 0.5219], ["N", 0.8333, 0.1667, 0.5219], ["Ga", 0.0, 0.5, 0.4807], ["Ga", 0.1667, 0.8333, 0.4807], ["Ga", 0.0, 0.0, 0.4807], ["Ga", 0.1667, 0.3333, 0.4807], ["Ga", 0.3333, 0.6667, 0.4807], ["Ga", 0.3333, 0.1667, 0.4807], ["Ga", 0.5, 0.5, 0.4807], ["Ga", 0.6667, 0.8333, 0.4807], ["Ga", 0.5, 0.0, 0.4807], ["Ga", 0.6667, 0.3333, 0.4807], ["Ga", 0.8333, 0.6667, 0.4807], ["Ga", 0.8333, 0.1667, 0.4807], ["N", 0.1667, 0.6667, 0.4673], ["N", 0.3333, 1.0, 0.4673], ["N", 0.1667, 0.1667, 0.4673], ["N", 0.3333, 0.5, 0.4673], ["N", 0.5, 0.8333, 0.4673], ["N", 0.5, 0.3333, 0.4673], ["N", 0.6667, 0.6667, 0.4673], ["N", 0.8333, 1.0, 0.4673], ["N", 0.6667, 0.1667, 0.4673], ["N", 0.8333, 0.5, 0.4673], ["N", 0.0, 0.8333, 0.4673], ["N", 1.0, 0.3333, 0.4673], ["Ga", 0.1667, 0.6667, 0.4261], ["Ga", 0.3333, 1.0, 0.4261], ["Ga", 0.1667, 0.1667, 0.4261], ["Ga", 0.3333, 0.5, 0.4261], ["Ga", 0.5, 0.8333, 0.4261], ["Ga", 0.5, 0.3333, 0.4261], ["Ga", 0.6667, 0.6667, 0.4261], ["Ga", 0.8333, 1.0, 0.4261], ["Ga", 0.6667, 0.1667, 0.4261], ["Ga", 0.8333, 0.5, 0.4261], ["Ga", 0.0, 0.8333, 0.4261], ["Ga", 1.0, 0.3333, 0.4261], ["N", 0.0, 0.5, 0.4127], ["N", 0.1667, 0.8333, 0.4127], ["N", 0.0, 0.0, 0.4127], ["N", 0.1667, 0.3333, 0.4127], ["N", 0.3333, 0.6667, 0.4127], ["N", 0.3333, 0.1667, 0.4127], ["N", 0.5, 0.5, 0.4127], ["N", 0.6667, 0.8333, 0.4127], ["N", 0.5, 0.0, 0.4127], ["N", 0.6667, 0.3333, 0.4127], ["N", 0.8333, 0.6667, 0.4127], ["N", 0.8333, 0.1667, 0.4127], ["Ga", 0.0, 0.5, 0.3715], ["Ga", 0.1667, 0.8333, 0.3715], ["Ga", 0.0, 0.0, 0.3715], ["Ga", 0.1667, 0.3333, 0.3715], ["Ga", 0.3333, 0.6667, 0.3715], ["Ga", 0.3333, 0.1667, 0.3715], ["Ga", 0.5, 0.5, 0.3715], ["Ga", 0.6667, 0.8333, 0.3715], ["Ga", 0.5, 0.0, 0.3715], ["Ga", 0.6667, 0.3333, 0.3715], ["Ga", 0.8333, 0.6667, 0.3715], ["Ga", 0.8333, 0.1667, 0.3715], ["N", 0.1667, 0.6667, 0.3581], ["N", 0.3333, 1.0, 0.3581], ["N", 0.1667, 0.1667, 0.3581], ["N", 0.3333, 0.5, 0.3581], ["N", 0.5, 0.8333, 0.3581], ["N", 0.5, 0.3333, 0.3581], ["N", 0.6667, 0.6667, 0.3581], ["N", 0.8333, 1.0, 0.3581], ["N", 0.6667, 0.1667, 0.3581], ["N", 0.8333, 0.5, 0.3581], ["N", 0.0, 0.8333, 0.3581], ["N", 1.0, 0.3333, 0.3581], ["H", 0.3333, 1.0, 0.3366], ["H", 0.1667, 0.1667, 0.3366], ["H", 0.3333, 0.5, 0.3366], ["H", 0.5, 0.8333, 0.3366], ["H", 0.6667, 0.6667, 0.3366], ["H", 0.6667, 0.1667, 0.3366], ["H", 0.8333, 0.5, 0.3366], ["H", 0.0, 0.8333, 0.3366], ["H", 1.0, 0.3333, 0.3366], ["Ga", 0.9951, 0.4994, 0.9975], ["Ga", 0.1673, 0.8352, 0.9986], ["Ga", 0.0029, 0.999, 0.9996], ["Ga", 0.1616, 0.3355, 0.0031], ["Ga", 0.3335, 0.669, 0.0002], ["Ga", 0.3317, 0.1754, 0.0018], ["Ga", 0.4972, 0.5027, 0.0038], ["Ga", 0.6648, 0.8337, 0.001], ["Ga", 0.5024, 0.003, 0.0038], ["Ga", 0.6609, 0.3349, 0.0003], ["Ga", 0.8289, 0.6622, 0.9993], ["Ga", 0.8334, 0.1657, 0.997], ["N", 0.1638, 0.6668, 0.0119], ["N", 0.3319, 0.0057, 0.0131], ["N", 0.163, 0.1674, 0.0147], ["N", 0.3306, 0.5039, 0.0152], ["N", 0.4997, 0.8337, 0.0152], ["N", 0.4958, 0.3353, 0.0155], ["N", 0.6669, 0.6676, 0.0142], ["N", 0.8353, 0.0001, 0.0121], ["N", 0.6706, 0.1721, 0.013], ["N", 0.8306, 0.4984, 0.0133], ["N", 0.9975, 0.8281, 0.0125], ["N", 0.9935, 0.334, 0.0129], ["Ga", 0.1659, 0.6663, 0.0537], ["Ga", 0.3323, 0.0004, 0.0547], ["Ga", 0.166, 0.1663, 0.0553], ["Ga", 0.333, 0.501, 0.0555], ["Ga", 0.4999, 0.8323, 0.0554], ["Ga", 0.4998, 0.3332, 0.0557], ["Ga", 0.6677, 0.6673, 0.055], ["Ga", 0.8341, 0.0007, 0.0538], ["Ga", 0.6689, 0.1685, 0.0543], ["Ga", 0.8336, 0.5001, 0.0541], ["Ga", 0.9996, 0.8322, 0.054], ["Ga", 0.9979, 0.3335, 0.0541], ["N", 0.0, 0.5, 0.0681], ["N", 0.1667, 0.8333, 0.0681], ["N", 0.0, 0.0, 0.0681], ["N", 0.1667, 0.3333, 0.0681], ["N", 0.3333, 0.6667, 0.0681], ["N", 0.3333, 0.1667, 0.0681], ["N", 0.5, 0.5, 0.0681], ["N", 0.6667, 0.8333, 0.0681], ["N", 0.5, 0.0, 0.0681], ["N", 0.6667, 0.3333, 0.0681], ["N", 0.8333, 0.6667, 0.0681], ["N", 0.8333, 0.1667, 0.0681], ["Ga", 0.0, 0.5, 0.1092], ["Ga", 0.1667, 0.8333, 0.1092], ["Ga", 0.0, 0.0, 0.1092], ["Ga", 0.1667, 0.3333, 0.1092], ["Ga", 0.3333, 0.6667, 0.1092], ["Ga", 0.3333, 0.1667, 0.1092], ["Ga", 0.5, 0.5, 0.1092], ["Ga", 0.6667, 0.8333, 0.1092], ["Ga", 0.5, 0.0, 0.1092], ["Ga", 0.6667, 0.3333, 0.1092], ["Ga", 0.8333, 0.6667, 0.1092], ["Ga", 0.8333, 0.1667, 0.1092], ["N", 0.1667, 0.6667, 0.1227], ["N", 0.3333, 1.0, 0.1227], ["N", 0.1667, 0.1667, 0.1227], ["N", 0.3333, 0.5, 0.1227], ["N", 0.5, 0.8333, 0.1227], ["N", 0.5, 0.3333, 0.1227], ["N", 0.6667, 0.6667, 0.1227], ["N", 0.8333, 1.0, 0.1227], ["N", 0.6667, 0.1667, 0.1227], ["N", 0.8333, 0.5, 0.1227], ["N", 0.0, 0.8333, 0.1227], ["N", 1.0, 0.3333, 0.1227], ["Ga", 0.1667, 0.6667, 0.1638], ["Ga", 0.3333, 1.0, 0.1638], ["Ga", 0.1667, 0.1667, 0.1638], ["Ga", 0.3333, 0.5, 0.1638], ["Ga", 0.5, 0.8333, 0.1638], ["Ga", 0.5, 0.3333, 0.1638], ["Ga", 0.6667, 0.6667, 0.1638], ["Ga", 0.8333, 1.0, 0.1638], ["Ga", 0.6667, 0.1667, 0.1638], ["Ga", 0.8333, 0.5, 0.1638], ["Ga", 0.0, 0.8333, 0.1638], ["Ga", 1.0, 0.3333, 0.1638], ["N", 0.0, 0.5, 0.1773], ["N", 0.1667, 0.8333, 0.1773], ["N", 0.0, 0.0, 0.1773], ["N", 0.1667, 0.3333, 0.1773], ["N", 0.3333, 0.6667, 0.1773], ["N", 0.3333, 0.1667, 0.1773], ["N", 0.5, 0.5, 0.1773], ["N", 0.6667, 0.8333, 0.1773], ["N", 0.5, 0.0, 0.1773], ["N", 0.6667, 0.3333, 0.1773], ["N", 0.8333, 0.6667, 0.1773], ["N", 0.8333, 0.1667, 0.1773], ["Ga", 0.0, 0.5, 0.2184], ["Ga", 0.1667, 0.8333, 0.2184], ["Ga", 0.0, 0.0, 0.2184], ["Ga", 0.1667, 0.3333, 0.2184], ["Ga", 0.3333, 0.6667, 0.2184], ["Ga", 0.3333, 0.1667, 0.2184], ["Ga", 0.5, 0.5, 0.2184], ["Ga", 0.6667, 0.8333, 0.2184], ["Ga", 0.5, 0.0, 0.2184], ["Ga", 0.6667, 0.3333, 0.2184], ["Ga", 0.8333, 0.6667, 0.2184], ["Ga", 0.8333, 0.1667, 0.2184], ["N", 0.1667, 0.6667, 0.2319], ["N", 0.3333, 1.0, 0.2319], ["N", 0.1667, 0.1667, 0.2319], ["N", 0.3333, 0.5, 0.2319], ["N", 0.5, 0.8333, 0.2319], ["N", 0.5, 0.3333, 0.2319], ["N", 0.6667, 0.6667, 0.2319], ["N", 0.8333, 1.0, 0.2319], ["N", 0.6667, 0.1667, 0.2319], ["N", 0.8333, 0.5, 0.2319], ["N", 0.0, 0.8333, 0.2319], ["N", 1.0, 0.3333, 0.2319], ["H", 0.3333, 1.0, 0.2533], ["H", 0.1667, 0.1667, 0.2533], ["H", 0.3333, 0.5, 0.2533], ["H", 0.5, 0.8333, 0.2533], ["H", 0.6667, 0.6667, 0.2533], ["H", 0.6667, 0.1667, 0.2533], ["H", 0.8333, 0.5, 0.2533], ["H", 0.0, 0.8333, 0.2533], ["H", 1.0, 0.3333, 0.2533], ["Ti", 0.5347, 0.6748, 0.7147], ["Ti", 0.4658, 0.3107, 0.8058], ["O", 0.4789, 0.8033, 0.7125], ["O", 0.277, 0.4624, 0.788], ["O", 0.7092, 0.3647, 0.6309], ["O", 0.3245, 0.2149, 0.9601], ["O", 0.1801, 0.3471, 0.9652], ["O", 0.5081, 0.5477, 0.6282], ["O", 0.609, 0.3471, 0.9642], ["O", 0.5584, 0.1292, 0.873], ["O", 0.9359, 0.3149, 0.914], ["Ti", 0.5165, 0.6866, 0.9403], ["O", 0.9931, 0.9526, 0.7162], ["Ti", 0.1494, 0.8952, 0.826], ["O", 0.3222, 0.347, 0.6705], ["O", 0.2746, 0.012, 0.8511], ["Ti", 0.3861, 0.8769, 0.9442], ["O", 0.175, 0.8205, 0.6281], ["O", 0.9811, 0.9584, 0.623], ["O", 0.9884, 0.6203, 0.8996], ["O", 0.0161, 0.0375, 0.8611], ["O", 0.476, 0.8104, 0.9179], ["Si", 0.8741, 0.3694, 0.7651], ["O", 0.4541, 0.9982, 0.7671], ["O", 0.9172, 0.0639, 0.9118], ["Ti", 0.1554, 0.1893, 0.8411], ["O", 0.2168, 0.2817, 0.8747], ["Si", 0.6408, 0.6562, 0.8024], ["O", 0.7058, 0.7372, 0.7262], ["O", 0.6475, 0.7991, 0.9627], ["O", 0.3115, 0.7061, 0.7696], ["Ti", 0.3544, 0.5114, 0.6543], ["Ti", 0.4372, 0.0003, 0.842], ["O", 0.2804, 0.8113, 0.6719], ["O", 0.7629, 0.5893, 0.6758], ["Ti", 0.5935, 0.0978, 0.7916], ["O", 0.0815, 0.2703, 0.8191], ["O", 0.3994, 0.038, 0.923], ["Si", 0.9366, 0.7068, 0.8796], ["Ti", 0.5504, 0.1975, 0.9054], ["O", 0.2509, 0.5733, 0.6763], ["O", 0.5181, 0.9881, 0.966], ["O", 0.5913, 0.4917, 0.7997], ["O", 0.6467, 0.7003, 0.8348], ["O", 0.7274, 0.3925, 0.9171], ["O", 0.4285, 0.8665, 0.8653], ["Si", 0.3165, 0.3591, 0.9518], ["O", 0.7702, 0.6077, 0.873], ["O", 0.8468, 0.1234, 0.6289], ["O", 0.1857, 0.002, 0.753], ["O", 0.3583, 0.6944, 0.9615], ["Ti", 0.2803, 0.8515, 0.7703], ["O", 0.0026, 0.549, 0.6249], ["Si", 0.1944, 0.1167, 0.7747], ["O", 0.9813, 0.5333, 0.674], ["Ti", 0.9038, 0.6656, 0.7753], ["Ti", 0.1588, 0.9452, 0.7134], ["O", 0.4588, 0.0254, 0.6305], ["O", 0.0236, 0.7606, 0.8503], ["O", 0.5218, 0.6216, 0.6768], ["Ti", 0.3024, 0.9751, 0.6496], ["O", 0.6698, 0.8418, 0.8813], ["O", 0.7944, 0.6252, 0.9609], ["O", 0.2653, 0.8594, 0.7285], ["Ti", 0.969, 0.5653, 0.7125], ["O", 0.464, 0.5101, 0.872], ["O", 0.0844, 0.7779, 0.7869], ["O", 0.3445, 0.2873, 0.8315], ["O", 0.7546, 0.2152, 0.7739], ["O", 0.4587, 0.2943, 0.8988], ["O", 0.3256, 0.4082, 0.9199], ["O", 0.4685, 0.4937, 0.9638], ["O", 0.1335, 0.5966, 0.7227], ["O", 0.6898, 0.0911, 0.9126], ["O", 0.8458, 0.1497, 0.9592], ["O", 0.858, 0.487, 0.783], ["Ti", 0.8355, 0.5198, 0.648], ["O", 0.8055, 0.6479, 0.6257], ["Ti", 0.1626, 0.6422, 0.6499], ["O", 0.0627, 0.1318, 0.664], ["O", 0.1403, 0.0466, 0.8068], ["Si", 0.3668, 0.3693, 0.8894], ["Si", 0.0018, 0.0031, 0.8943], ["O", 0.5284, 0.1879, 0.8151], ["Ti", 0.8685, 0.7826, 0.7053], ["O", 0.8071, 0.8447, 0.6733], ["Si", 0.3788, 0.6039, 0.7711], ["Ti", 0.6388, 0.6612, 0.8716], ["Ti", 0.8916, 0.0057, 0.6467], ["Si", 0.8501, 0.1528, 0.9255], ["O", 0.9732, 0.5004, 0.9591], ["O", 0.8663, 0.4005, 0.7318], ["O", 0.0357, 0.7708, 0.6966], ["Ti", 0.2961, 0.7399, 0.7062], ["O", 0.3603, 0.2341, 0.7752], ["O", 0.3052, 0.8892, 0.8119], ["O", 0.2702, 0.042, 0.6837], ["O", 0.6955, 0.8282, 0.6282], ["O", 0.5311, 0.6881, 0.7859], ["O", 0.4022, 0.5605, 0.7396], ["Si", 0.1195, 0.3285, 0.7869], ["Ti", 0.6606, 0.494, 0.9409], ["O", 0.2869, 0.6192, 0.6265], ["O", 0.7976, 0.7351, 0.7893], ["Ti", 0.9213, 0.4656, 0.9231], ["O", 0.1551, 0.0625, 0.91], ["O", 0.022, 0.3817, 0.7733], ["Ti", 0.2122, 0.0304, 0.9423], ["O", 0.2182, 0.8658, 0.9595], ["O", 0.2111, 0.3394, 0.627], ["O", 0.1128, 0.2015, 0.768], ["O", 0.068, 0.9939, 0.9639], ["O", 0.6077, 0.6156, 0.9191], ["Si", 0.2123, 0.2237, 0.6496], ["O", 0.5833, 0.9933, 0.8204], ["Ti", 0.6838, 0.6823, 0.6504], ["O", 0.9391, 0.8353, 0.8975], ["O", 0.2784, 0.1382, 0.6315], ["O", 0.8935, 0.6593, 0.7372], ["Ti", 0.5799, 0.931, 0.8882]]}, "structure_after_r2scan": {"lattice_angstrom": [[9.567, 5.524, 0.0], [-9.567, 5.524, 0.0], [0.0, 0.0, 47.56]], "sites_fractional": [["Ga", 0.9999, 0.5027, 0.5877], ["Ga", 0.1644, 0.829, 0.5892], ["Ga", 0.997, 0.9943, 0.5862], ["Ga", 0.1688, 0.3336, 0.5893], ["Ga", 0.3307, 0.6623, 0.5887], ["Ga", 0.3263, 0.1634, 0.5916], ["Ga", 0.5014, 0.5036, 0.59], ["Ga", 0.6696, 0.8328, 0.5904], ["Ga", 0.4963, 0.0024, 0.5927], ["Ga", 0.6707, 0.3342, 0.5925], ["Ga", 0.8319, 0.6654, 0.5872], ["Ga", 0.8345, 0.1605, 0.5921], ["N", 0.1687, 0.6671, 0.5748], ["N", 0.3307, 0.0007, 0.577], ["N", 0.1652, 0.1657, 0.5759], ["N", 0.3344, 0.4987, 0.5754], ["N", 0.4997, 0.8351, 0.5788], ["N", 0.4989, 0.331, 0.5794], ["N", 0.6656, 0.6665, 0.5752], ["N", 0.8309, 0.9975, 0.5749], ["N", 0.6675, 0.1654, 0.5789], ["N", 0.8304, 0.497, 0.5752], ["N", 0.0006, 0.8279, 0.5748], ["N", 0.9996, 0.3323, 0.5778], ["Ga", 0.1671, 0.6672, 0.5346], ["Ga", 0.3333, 0.0004, 0.5359], ["Ga", 0.1674, 0.1671, 0.5351], ["Ga", 0.3337, 0.4999, 0.535], ["Ga", 0.5004, 0.8344, 0.5364], ["Ga", 0.5002, 0.3329, 0.5367], ["Ga", 0.6663, 0.667, 0.5349], ["Ga", 0.8323, 0.9998, 0.5349], ["Ga", 0.667, 0.1666, 0.5368], ["Ga", 0.8323, 0.4991, 0.5349], ["Ga", 0.0004, 0.8322, 0.5345], ["Ga", 0.9996, 0.3324, 0.536], ["N", 0.0, 0.5, 0.5219], ["N", 0.1667, 0.8333, 0.5219], ["N", 0.0, 0.0, 0.5219], ["N", 0.1667, 0.3333, 0.5219], ["N", 0.3333, 0.6667, 0.5219], ["N", 0.3333, 0.1667, 0.5219], ["N", 0.5, 0.5, 0.5219], ["N", 0.6667, 0.8333, 0.5219], ["N", 0.5, 0.0, 0.5219], ["N", 0.6667, 0.3333, 0.5219], ["N", 0.8333, 0.6667, 0.5219], ["N", 0.8333, 0.1667, 0.5219], ["Ga", 0.0, 0.5, 0.4807], ["Ga", 0.1667, 0.8333, 0.4807], ["Ga", 0.0, 0.0, 0.4807], ["Ga", 0.1667, 0.3333, 0.4807], ["Ga", 0.3333, 0.6667, 0.4807], ["Ga", 0.3333, 0.1667, 0.4807], ["Ga", 0.5, 0.5, 0.4807], ["Ga", 0.6667, 0.8333, 0.4807], ["Ga", 0.5, 0.0, 0.4807], ["Ga", 0.6667, 0.3333, 0.4807], ["Ga", 0.8333, 0.6667, 0.4807], ["Ga", 0.8333, 0.1667, 0.4807], ["N", 0.1667, 0.6667, 0.4673], ["N", 0.3333, 1.0, 0.4673], ["N", 0.1667, 0.1667, 0.4673], ["N", 0.3333, 0.5, 0.4673], ["N", 0.5, 0.8333, 0.4673], ["N", 0.5, 0.3333, 0.4673], ["N", 0.6667, 0.6667, 0.4673], ["N", 0.8333, 1.0, 0.4673], ["N", 0.6667, 0.1667, 0.4673], ["N", 0.8333, 0.5, 0.4673], ["N", 0.0, 0.8333, 0.4673], ["N", 1.0, 0.3333, 0.4673], ["Ga", 0.1667, 0.6667, 0.4261], ["Ga", 0.3333, 1.0, 0.4261], ["Ga", 0.1667, 0.1667, 0.4261], ["Ga", 0.3333, 0.5, 0.4261], ["Ga", 0.5, 0.8333, 0.4261], ["Ga", 0.5, 0.3333, 0.4261], ["Ga", 0.6667, 0.6667, 0.4261], ["Ga", 0.8333, 1.0, 0.4261], ["Ga", 0.6667, 0.1667, 0.4261], ["Ga", 0.8333, 0.5, 0.4261], ["Ga", 0.0, 0.8333, 0.4261], ["Ga", 1.0, 0.3333, 0.4261], ["N", 0.0, 0.5, 0.4127], ["N", 0.1667, 0.8333, 0.4127], ["N", 0.0, 0.0, 0.4127], ["N", 0.1667, 0.3333, 0.4127], ["N", 0.3333, 0.6667, 0.4127], ["N", 0.3333, 0.1667, 0.4127], ["N", 0.5, 0.5, 0.4127], ["N", 0.6667, 0.8333, 0.4127], ["N", 0.5, 0.0, 0.4127], ["N", 0.6667, 0.3333, 0.4127], ["N", 0.8333, 0.6667, 0.4127], ["N", 0.8333, 0.1667, 0.4127], ["Ga", 0.0, 0.5, 0.3715], ["Ga", 0.1667, 0.8333, 0.3715], ["Ga", 0.0, 0.0, 0.3715], ["Ga", 0.1667, 0.3333, 0.3715], ["Ga", 0.3333, 0.6667, 0.3715], ["Ga", 0.3333, 0.1667, 0.3715], ["Ga", 0.5, 0.5, 0.3715], ["Ga", 0.6667, 0.8333, 0.3715], ["Ga", 0.5, 0.0, 0.3715], ["Ga", 0.6667, 0.3333, 0.3715], ["Ga", 0.8333, 0.6667, 0.3715], ["Ga", 0.8333, 0.1667, 0.3715], ["N", 0.1667, 0.6667, 0.3581], ["N", 0.3333, 1.0, 0.3581], ["N", 0.1667, 0.1667, 0.3581], ["N", 0.3333, 0.5, 0.3581], ["N", 0.5, 0.8333, 0.3581], ["N", 0.5, 0.3333, 0.3581], ["N", 0.6667, 0.6667, 0.3581], ["N", 0.8333, 1.0, 0.3581], ["N", 0.6667, 0.1667, 0.3581], ["N", 0.8333, 0.5, 0.3581], ["N", 0.0, 0.8333, 0.3581], ["N", 1.0, 0.3333, 0.3581], ["H", 0.3333, 1.0, 0.3366], ["H", 0.1667, 0.1667, 0.3366], ["H", 0.3333, 0.5, 0.3366], ["H", 0.5, 0.8333, 0.3366], ["H", 0.6667, 0.6667, 0.3366], ["H", 0.6667, 0.1667, 0.3366], ["H", 0.8333, 0.5, 0.3366], ["H", 0.0, 0.8333, 0.3366], ["H", 1.0, 0.3333, 0.3366], ["Ga", 0.9969, 0.4997, 0.9974], ["Ga", 0.1705, 0.8358, 0.9984], ["Ga", 0.0052, 0.9999, 0.9992], ["Ga", 0.1644, 0.3361, 0.0022], ["Ga", 0.3361, 0.6693, 0.9998], ["Ga", 0.3341, 0.1752, 0.0018], ["Ga", 0.4995, 0.5029, 0.0035], ["Ga", 0.6673, 0.8344, 0.0011], ["Ga", 0.5051, 0.0034, 0.0036], ["Ga", 0.6634, 0.3364, 0.0002], ["Ga", 0.8319, 0.6635, 0.9991], ["Ga", 0.8364, 0.1664, 0.9968], ["N", 0.1663, 0.6673, 0.0117], ["N", 0.3347, 0.0059, 0.0131], ["N", 0.1653, 0.168, 0.0145], ["N", 0.3327, 0.5042, 0.015], ["N", 0.5019, 0.834, 0.0151], ["N", 0.498, 0.3357, 0.0154], ["N", 0.6691, 0.6677, 0.0141], ["N", 0.8376, 0.0008, 0.0122], ["N", 0.6733, 0.1731, 0.0128], ["N", 0.8331, 0.4996, 0.0133], ["N", 0.0008, 0.8295, 0.0123], ["N", 0.9967, 0.3348, 0.0126], ["Ga", 0.1661, 0.6663, 0.0536], ["Ga", 0.3327, 0.0005, 0.0546], ["Ga", 0.1661, 0.1666, 0.055], ["Ga", 0.333, 0.501, 0.0553], ["Ga", 0.5, 0.8323, 0.0553], ["Ga", 0.4999, 0.3333, 0.0557], ["Ga", 0.6679, 0.6672, 0.0549], ["Ga", 0.8344, 0.0008, 0.0538], ["Ga", 0.6693, 0.1688, 0.0542], ["Ga", 0.8338, 0.5002, 0.0541], ["Ga", 0.9999, 0.8324, 0.0539], ["Ga", 0.9986, 0.3337, 0.0539], ["N", 0.0, 0.5, 0.0681], ["N", 0.1667, 0.8333, 0.0681], ["N", 0.0, 0.0, 0.0681], ["N", 0.1667, 0.3333, 0.0681], ["N", 0.3333, 0.6667, 0.0681], ["N", 0.3333, 0.1667, 0.0681], ["N", 0.5, 0.5, 0.0681], ["N", 0.6667, 0.8333, 0.0681], ["N", 0.5, 0.0, 0.0681], ["N", 0.6667, 0.3333, 0.0681], ["N", 0.8333, 0.6667, 0.0681], ["N", 0.8333, 0.1667, 0.0681], ["Ga", 0.0, 0.5, 0.1092], ["Ga", 0.1667, 0.8333, 0.1092], ["Ga", 0.0, 0.0, 0.1092], ["Ga", 0.1667, 0.3333, 0.1092], ["Ga", 0.3333, 0.6667, 0.1092], ["Ga", 0.3333, 0.1667, 0.1092], ["Ga", 0.5, 0.5, 0.1092], ["Ga", 0.6667, 0.8333, 0.1092], ["Ga", 0.5, 0.0, 0.1092], ["Ga", 0.6667, 0.3333, 0.1092], ["Ga", 0.8333, 0.6667, 0.1092], ["Ga", 0.8333, 0.1667, 0.1092], ["N", 0.1667, 0.6667, 0.1227], ["N", 0.3333, 1.0, 0.1227], ["N", 0.1667, 0.1667, 0.1227], ["N", 0.3333, 0.5, 0.1227], ["N", 0.5, 0.8333, 0.1227], ["N", 0.5, 0.3333, 0.1227], ["N", 0.6667, 0.6667, 0.1227], ["N", 0.8333, 1.0, 0.1227], ["N", 0.6667, 0.1667, 0.1227], ["N", 0.8333, 0.5, 0.1227], ["N", 0.0, 0.8333, 0.1227], ["N", 1.0, 0.3333, 0.1227], ["Ga", 0.1667, 0.6667, 0.1638], ["Ga", 0.3333, 1.0, 0.1638], ["Ga", 0.1667, 0.1667, 0.1638], ["Ga", 0.3333, 0.5, 0.1638], ["Ga", 0.5, 0.8333, 0.1638], ["Ga", 0.5, 0.3333, 0.1638], ["Ga", 0.6667, 0.6667, 0.1638], ["Ga", 0.8333, 1.0, 0.1638], ["Ga", 0.6667, 0.1667, 0.1638], ["Ga", 0.8333, 0.5, 0.1638], ["Ga", 0.0, 0.8333, 0.1638], ["Ga", 1.0, 0.3333, 0.1638], ["N", 0.0, 0.5, 0.1773], ["N", 0.1667, 0.8333, 0.1773], ["N", 0.0, 0.0, 0.1773], ["N", 0.1667, 0.3333, 0.1773], ["N", 0.3333, 0.6667, 0.1773], ["N", 0.3333, 0.1667, 0.1773], ["N", 0.5, 0.5, 0.1773], ["N", 0.6667, 0.8333, 0.1773], ["N", 0.5, 0.0, 0.1773], ["N", 0.6667, 0.3333, 0.1773], ["N", 0.8333, 0.6667, 0.1773], ["N", 0.8333, 0.1667, 0.1773], ["Ga", 0.0, 0.5, 0.2184], ["Ga", 0.1667, 0.8333, 0.2184], ["Ga", 0.0, 0.0, 0.2184], ["Ga", 0.1667, 0.3333, 0.2184], ["Ga", 0.3333, 0.6667, 0.2184], ["Ga", 0.3333, 0.1667, 0.2184], ["Ga", 0.5, 0.5, 0.2184], ["Ga", 0.6667, 0.8333, 0.2184], ["Ga", 0.5, 0.0, 0.2184], ["Ga", 0.6667, 0.3333, 0.2184], ["Ga", 0.8333, 0.6667, 0.2184], ["Ga", 0.8333, 0.1667, 0.2184], ["N", 0.1667, 0.6667, 0.2319], ["N", 0.3333, 1.0, 0.2319], ["N", 0.1667, 0.1667, 0.2319], ["N", 0.3333, 0.5, 0.2319], ["N", 0.5, 0.8333, 0.2319], ["N", 0.5, 0.3333, 0.2319], ["N", 0.6667, 0.6667, 0.2319], ["N", 0.8333, 1.0, 0.2319], ["N", 0.6667, 0.1667, 0.2319], ["N", 0.8333, 0.5, 0.2319], ["N", 0.0, 0.8333, 0.2319], ["N", 1.0, 0.3333, 0.2319], ["H", 0.3333, 1.0, 0.2533], ["H", 0.1667, 0.1667, 0.2533], ["H", 0.3333, 0.5, 0.2533], ["H", 0.5, 0.8333, 0.2533], ["H", 0.6667, 0.6667, 0.2533], ["H", 0.6667, 0.1667, 0.2533], ["H", 0.8333, 0.5, 0.2533], ["H", 0.0, 0.8333, 0.2533], ["H", 1.0, 0.3333, 0.2533], ["Ti", 0.5414, 0.6691, 0.7145], ["Ti", 0.4783, 0.3064, 0.8072], ["O", 0.4856, 0.7977, 0.7122], ["O", 0.2889, 0.4608, 0.7889], ["O", 0.7129, 0.3653, 0.6307], ["O", 0.3307, 0.2131, 0.9605], ["O", 0.1871, 0.3467, 0.9644], ["O", 0.512, 0.5462, 0.6281], ["O", 0.6162, 0.3537, 0.9641], ["O", 0.5702, 0.1201, 0.8726], ["O", 0.9468, 0.3137, 0.9137], ["Ti", 0.5239, 0.6898, 0.9407], ["O", 0.9999, 0.9484, 0.7164], ["Ti", 0.1584, 0.8898, 0.8259], ["O", 0.3275, 0.3455, 0.6703], ["O", 0.2829, 0.0031, 0.8513], ["Ti", 0.3947, 0.8807, 0.9437], ["O", 0.177, 0.8195, 0.6284], ["O", 0.9851, 0.9591, 0.6233], ["O", 0.9966, 0.6189, 0.8994], ["O", 0.0232, 0.0327, 0.861], ["O", 0.4847, 0.8124, 0.9183], ["Si", 0.886, 0.3655, 0.7653], ["O", 0.4632, 0.9968, 0.7674], ["O", 0.9243, 0.061, 0.9119], ["Ti", 0.1626, 0.1836, 0.841], ["O", 0.2228, 0.2804, 0.8741], ["Si", 0.6536, 0.6544, 0.8033], ["O", 0.7121, 0.7304, 0.7261], ["O", 0.6557, 0.8017, 0.9629], ["O", 0.3254, 0.7042, 0.7695], ["Ti", 0.3585, 0.5094, 0.654], ["Ti", 0.4452, 0.9895, 0.8417], ["O", 0.287, 0.8096, 0.6716], ["O", 0.7684, 0.5889, 0.6757], ["Ti", 0.6042, 0.0932, 0.7918], ["O", 0.0903, 0.2652, 0.8189], ["O", 0.4104, 0.0387, 0.9224], ["Si", 0.942, 0.7027, 0.8794], ["Ti", 0.5611, 0.1953, 0.9043], ["O", 0.2552, 0.5718, 0.6764], ["O", 0.5258, 0.9894, 0.9659], ["O", 0.6035, 0.4894, 0.8024], ["O", 0.6631, 0.706, 0.8353], ["O", 0.7363, 0.3908, 0.9172], ["O", 0.4367, 0.8587, 0.8657], ["Si", 0.3243, 0.3576, 0.9516], ["O", 0.7747, 0.6022, 0.8738], ["O", 0.8515, 0.1229, 0.6289], ["O", 0.1982, 0.0027, 0.7529], ["O", 0.364, 0.6946, 0.9613], ["Ti", 0.2901, 0.8473, 0.7696], ["O", 0.006, 0.549, 0.625], ["Si", 0.2086, 0.1163, 0.775], ["O", 0.987, 0.5324, 0.6741], ["Ti", 0.9145, 0.6616, 0.7752], ["Ti", 0.1658, 0.9421, 0.7136], ["O", 0.4618, 0.0231, 0.6305], ["O", 0.0268, 0.7551, 0.8498], ["O", 0.526, 0.6197, 0.6763], ["Ti", 0.3061, 0.9722, 0.6499], ["O", 0.6802, 0.8426, 0.8821], ["O", 0.8039, 0.632, 0.9606], ["O", 0.2732, 0.8556, 0.7284], ["Ti", 0.9754, 0.5595, 0.7128], ["O", 0.4717, 0.5101, 0.8718], ["O", 0.0961, 0.7752, 0.7858], ["O", 0.3543, 0.2769, 0.8327], ["O", 0.7673, 0.2112, 0.7746], ["O", 0.4677, 0.2876, 0.8952], ["O", 0.337, 0.3964, 0.9193], ["O", 0.4717, 0.4953, 0.9639], ["O", 0.1409, 0.5937, 0.7232], ["O", 0.6996, 0.0924, 0.9131], ["O", 0.8566, 0.1502, 0.9594], ["O", 0.8703, 0.4836, 0.7832], ["Ti", 0.8399, 0.5192, 0.648], ["O", 0.8108, 0.6484, 0.6258], ["Ti", 0.1666, 0.6411, 0.65], ["O", 0.0666, 0.1305, 0.6645], ["O", 0.1521, 0.0439, 0.8069], ["Si", 0.3755, 0.3645, 0.8879], ["Si", 0.0079, 0.9992, 0.8943], ["O", 0.538, 0.1802, 0.8156], ["Ti", 0.8752, 0.7789, 0.705], ["O", 0.813, 0.8425, 0.6732], ["Si", 0.3909, 0.6007, 0.7715], ["Ti", 0.6469, 0.661, 0.872], ["Ti", 0.8958, 0.0062, 0.6471], ["Si", 0.8596, 0.1524, 0.9256], ["O", 0.9756, 0.4977, 0.9589], ["O", 0.8758, 0.3943, 0.7321], ["O", 0.0426, 0.7677, 0.6969], ["Ti", 0.3032, 0.7349, 0.7058], ["O", 0.3744, 0.233, 0.7763], ["O", 0.3126, 0.8805, 0.8121], ["O", 0.2739, 0.0394, 0.6839], ["O", 0.699, 0.8279, 0.6285], ["O", 0.543, 0.6835, 0.7863], ["O", 0.4111, 0.5555, 0.7399], ["Si", 0.132, 0.3266, 0.7869], ["Ti", 0.6732, 0.4991, 0.9404], ["O", 0.2908, 0.6182, 0.6266], ["O", 0.8088, 0.7312, 0.7894], ["Ti", 0.9294, 0.4631, 0.9226], ["O", 0.1622, 0.0593, 0.9097], ["O", 0.0349, 0.3794, 0.7731], ["Ti", 0.2152, 0.029, 0.9427], ["O", 0.2258, 0.8683, 0.9596], ["O", 0.213, 0.338, 0.6272], ["O", 0.1278, 0.2015, 0.768], ["O", 0.0711, 0.9954, 0.9636], ["O", 0.6123, 0.6148, 0.9195], ["Si", 0.2154, 0.2219, 0.6497], ["O", 0.5917, 0.9846, 0.8202], ["Ti", 0.6882, 0.6817, 0.6503], ["O", 0.9447, 0.8314, 0.8974], ["O", 0.2807, 0.1363, 0.6315], ["O", 0.8997, 0.6525, 0.7372], ["Ti", 0.5897, 0.9319, 0.8884]]}, "definitions": "The barrier for holes is the channel's valence edge less the insulator's, and that for electrons is the insulator's conduction edge less the channel's. By our own rule, the glass's valence edge passes over one filled level for every 20 anions, which in oxides usually puts it 0.2 to 0.7 eV under the highest, and with nitrogen can put it further. Its conduction edge passes over up to as many empty levels that are spread over fewer than ten atoms.", "run_times": ["r²SCAN and HSE06 on the channel's crystal (4 atoms): 11 s on 16 vCPUs (Intel Xeon).", "melt, quench and vibrations of the glass with PET-MAD, 6 runs (108 atoms): 1,566 to 6,342 s each on 4 vCPUs (AMD EPYC, Intel Xeon).", "r²SCAN relaxation of the glass in the DFT code, 6 runs (108 atoms): 240 to 844 s each on 16 vCPUs (AMD EPYC, Intel Xeon).", "levels of the glass in the DFT code, once with HSE06 and twice with dielectric-dependent PBE0, 6 runs (108 atoms): 323 to 597 s each on 16 vCPUs (AMD EPYC, Intel Xeon).", "melt and quench of the insulator on the channel with PET-MAD, 10 runs (288 atoms): 928 to 2,780 s each on 16 vCPUs (AMD EPYC, Intel Xeon).", "r²SCAN relaxation of the stack in the DFT code, 10 runs (378 atoms): 370 to 605 s each on 16 vCPUs (AMD EPYC, Intel Xeon)."]}